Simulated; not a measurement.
{"formula": "Sc4RuCu2Zn", "space_group": "R-3m", "property": "electric field gradients and quadrupole couplings", "method": {"name": "r²SCAN", "program": "dft", "known_error": "In our tests on 74 crystals, 83 quadrupole couplings of various elements lay typically 10% from the measured ones, and within 25% four times in five, though small ones can be far off."}, "notes": ["The gradients are for atoms at rest. Vzz is the tensor's principal value of largest size. A coupling is the size of eQVzz/h, for the isotope's tabulated quadrupole moment Q (Stone, IAEA, INDC(NDS)-0833, 2021). A site's number counts its element's sites in the structure's order."], "caution": "Some of these results are doubtful; see the notes after them.", "structure": {"cell": {"a": 4.594, "c": 22.535}, "sites": [["Sc", "6c", 0, 0, 0.1209], ["Sc", "6c", 0, 0, 0.3717], ["Ru", "3a", 0, 0, 0], ["Cu", "6c", 0, 0, 0.2491], ["Zn", "3b", 0, 0, 0.5]], "relaxed_in": "r²SCAN", "starting_structure": "a calculated one from the Alexandria database"}, "values": {"sites": {"Sc1": {"Vzz_1e21_V_per_m2": -1.15, "asymmetry": 0.0, "isotope": "45Sc", "quadrupole_coupling_size_MHz": 6.11, "highest_NQR_line_MHz": 1.31}, "Sc2": {"Vzz_1e21_V_per_m2": 1.01, "asymmetry": 0.0, "isotope": "45Sc", "quadrupole_coupling_size_MHz": 5.4, "highest_NQR_line_MHz": 1.16}, "Ru": {"Vzz_1e21_V_per_m2": 1.59, "asymmetry": 0.0, "isotope": "101Ru", "quadrupole_coupling_size_MHz": 17.7, "highest_NQR_line_MHz": 5.31}, "Cu": {"Vzz_1e21_V_per_m2": -0.55, "asymmetry": 0.0, "Vzz_axis": "along c (towards a neighbouring Sc)", "isotope": "63Cu", "quadrupole_coupling_size_MHz": 2.91, "highest_NQR_line_MHz": 1.45}, "Zn": {"Vzz_1e21_V_per_m2": -0.21, "asymmetry": 0.0, "isotope": "67Zn", "quadrupole_coupling_size_MHz": 0.605, "highest_NQR_line_MHz": 0.182}}}, "ground_state": {"method": "r²SCAN", "program": "dft", "energy_above_hull_meV_per_atom": 6, "magnetic_order": "none"}, "notes_on_the_results": {"notes": ["By Löwdin's projections, Cu's d orbitals hold 9.69 electrons, and dxy + dx²−y² − (dxz + dyz)/2 − dz² is 0.00, with z along the axis of Vzz. These counts move charge from anions to cations, so they compare only between sites with like neighbours, and to about 0.03 electron. A positive imbalance makes Vzz more positive, but uneven p orbitals, which aren't counted, often outweigh it.", "At Sc1, Sc2, Ru and Zn, a coarser mesh of k-points may change the gradient by up to a quarter, or by 0.04 × 10²¹ V/m² where it is small."]}, "run_times": {"this_property": ["r²SCAN single point with electric field gradients (8 atoms, 2,916 k-points): 17 s on 16 vCPUs (AMD EPYC).", "r²SCAN single point with electric field gradients (8 atoms, 1,372 k-points): 31 s on 4 vCPUs (AMD EPYC).", "r²SCAN single point (8 atoms, 864 k-points): 26 s on 4 vCPUs (AMD EPYC).", "Together these used 8.3 vCPU-minutes."]}}